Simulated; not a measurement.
{"property": "capture of carriers at a defect's level", "host": "Hf₀.₅Zr₀.₅O₂ in hafnia's polar orthorhombic form, with Hf and Zr in alternate (001) planes", "formula": "HfZrO4", "space_group": "Pc", "defect": "N on a site of O next to Ta on a site of Hf", "symbol": "N_O–Ta_Hf", "level": "(+3/+2)", "lies_on": "site 2 of O's 4 kinds (2 Hf and 1 Zr at a mean 2.11 Å in the crystal)", "method": "Every value is calculated by DFT, and not measured, in our plane-wave PAW DFT code. Each is under its method's name: the screened hybrid HSE06; DD-r²SCAN, which is r²SCAN with a share of 1/ε∞ = 0.205 of unscreened exact exchange; the middle-range hybrid HISS; or plain r²SCAN, whose gap is too narrow. The cell has 144 sites, on r²SCAN's lattice, with one mean-value k-point and smooth cutoffs centred on 510 eV (HSE06 and HISS) and 540 eV (DD-r²SCAN and r²SCAN). Each charge's start came from a search of many sites, shapes and spins in r²SCAN and HSE06, on an earlier build. HSE06 relaxed those starts. To find two states that a downhill path joins, one charge's structure is then given the other charge and relaxed. Each method relaxed both states at those spins, and followed each along the line through the minima, with closed shells kept unpolarised. Lower electronic states were searched for at both minima's structures, and not at the other points. The points take a looser SCF tolerance than the default, which moved a test's energy by under 0.2 meV. Where the carrier leaves its orbital on the defect, the difference of the two curves is extended as a straight line. Levels have Kumagai and Oba's correction (Phys. Rev. B 89, 195205), and count from that method's own band edges. The ions beyond the cell are added, as a second vibration that a point charge displaces, to the relaxation energies, Huang–Rhys factors, light, barriers and cross-sections. Cross-sections follow Alkauskas, Yan and Van de Walle (Phys. Rev. B 90, 075202), on each method's anharmonic curves. All take HSE06's electron–phonon coupling with the bands within 26 meV of the edge, uncorrected for the cell's charge, and a point charge's Sommerfeld factor at HSE06's harmonic mean mass. That analysis is by our own code. There is no spin–orbit coupling, dispersion term, vibrational entropy or narrowing of the gap by vibrations.", "lab_check": {"result": "This kind missed most of the marks that were set before it was compared with measurements. Only its levels passed. The figures are HSE06's, mostly for Si, Ge and GaN, and no gate oxide or silicon nitride was checked.", "levels": "Passed in HSE06 and DD-r²SCAN, and missed in the other two. 55 of 57 were found, and missed by 0.13 eV on average (10% of the gap), and by up to 0.67. DD-r²SCAN's missed by 0.13, HISS's by 0.18 and r²SCAN's by 0.28. Differences within a host missed by 0.14 eV, which is 90% of their mean size, though those over 0.2 eV had the right sign in 93% of pairs. The only three in oxides (Ga₂O₃ and ZnO) were all about 0.4 eV too shallow (34 to 71% of their depth). HSE06's gaps of GaN and AlN are 8% too narrow, and the other hybrids' 5 to 16% too wide. Oxides' gaps may be further off.", "relaxation_energies": "Missed. 20 were too large by 0.17 eV on average (53% of the measured mean), as an offset and not a factor, and the other hybrids' were larger still. In GaN about 0.07 eV of that comes from how the measured ones are defined. Changes within a host were good to 28%, and those over 0.1 eV had the right sign in 96% of pairs. Ten phonon energies were 37% too low, largely as they leave out the ions beyond the cell.", "light": "Missed. All 16 energies were too low, by 0.45 eV on average (17%; DD-r²SCAN's missed by 12% and HISS's by 11%) and by up to 1.3 in ZnO, though changes over 0.2 eV within a host all had the right sign. Ten widths in GaN were within 11% on average, but their order was unreliable.", "cross_sections": "Missed badly. 30 of 44 got a value. The 16 that release under three times their relaxation energy were off by a median factor of 10, and by up to 10⁵. The other 14 were off by a median factor of about 6,000, and by up to 10¹⁰ or more, nearly all too low, as were all 7 at attractive centres.", "barriers": "Missed. The cross-sections' own had a value for only 11, which missed by 0.02 eV on average, or as much as their size. Of the 16 classical barriers on the curves, 8 were under 0.1 eV, and the rest were 0.12 to 2.3 eV. So a high barrier or a small cross-section here doesn't show that the real capture is slow."}, "known_error": "A random sample, of 69 levels of 25 defects, was repeated in HSE06 in a cell about twice as large, at one k-point. In gaps over 2 eV the levels moved by 0.3% of the gap on average, the relaxation energies by 1.5% of their mean and the barriers by 5% of theirs. In narrower gaps those were 1.3%, 7% and 27%, the last mostly in a few cases. Cross-sections typically moved under twofold, but at worst by over 10⁵ (in Ge). By the later, fuller set of those repeats, about one in nine distances between the minima, and one in seven Huang–Rhys factors, moved by 10% or more. Searching 26 crossings in all coordinates changed their barriers by about 20% of their mean, and lowered 5 by over 0.1 eV. In a small cell, VASP's HSE06 repeated 172 sums of the two relaxation energies to 0.3% of their mean in the wider gaps, and to 0.5% in the narrower. In one more it ended in another electronic state, and was 55% higher. A barrier that rests on an extended curve is rough. Searching 61 defects again, with three times the random moves, found a lower state at 7 of their 183 stable charges (4%).", "definitions": "Q is the mass-weighted distance along the straight line from the higher charge's minimum (x = 0) to the lower's (x = 1). A charge's relaxation energy is its energy at the other's structure above its own minimum. Its phonon energy is from the cell's curvature along Q about that minimum, and its Huang–Rhys factor counts the phonons in its relaxation. A barrier on the curves is the least classical energy at which the two states meet, with the carrier at its band's edge. Tunnelling or a crossing off the line can make a real activation energy far lower, and a repulsive centre's field adds to it. Marcus's is (released − λ)²/4λ, for the mean relaxation energy λ, where the two are within twofold. A capture is inverted if it releases more than the final charge's relaxation energy. Light's energies are vertical ones, between the level and that band's edge. They're given where they lie in the gap and both charges keep the carrier on the defect, and don't show that it glows. A width is at half height, for a Gaussian. It takes one vibration along the line for all those in the cell, and so is narrower than they would give wherever soft and stiff ones both take part. A cross-section is for direct capture by many phonons alone, into one final structure, and is the coefficient over √(3kT/m), with the density-of-states mass. It leaves out capture through excited or hydrogen-like states, other vibrations, Auger capture and light, so a real one can be far larger. The carrier is taken to be in its band, though many oxides trap holes by themselves. A host's atom between the sites, with an empty site beside it, has sometimes just swung aside by about 1 Å, with its bonds whole. A small v is a vacancy.", "notes_with_values_in_HSE06_unless_they_name_another_method": ["In this host HSE06 traps a hole with no defect, about 0.35 eV from its band's edge. So a defect binds one only by as much as its level is deeper than that.", "Some of these results are doubtful; see the notes after them."], "band_gap_eV": {"HSE06": 5.62, "DD-r²SCAN": 6.33, "HISS": 6.49, "r²SCAN": 4.47}, "level_above_valence_band_eV": {"HSE06": 1.38, "DD-r²SCAN": 1.76, "HISS": 1.93, "r²SCAN": 0.64}, "distance_between_the_minima_u½Å": {"HSE06": 2.93, "DD-r²SCAN": 2.95, "HISS": 2.97, "r²SCAN": 2.81}, "longest_move_of_an_atom_Å": {"HSE06": 0.26, "DD-r²SCAN": 0.26, "HISS": 0.26, "r²SCAN": 0.25}, "part_of_each_relaxation_energy_from_ions_beyond_the_cell_eV": 0.29, "states": [{"charge": 3, "net_spin_μB": 1, "structure_in_HSE06": "One N lies 0.54 Å from a 3-fold site of O, with 1 O at 1.35 Å, 1 Ta at 2.10 Å, 1 Hf at 2.27 Å and 1 Zr at 2.71 Å. One Ta lies 0.36 Å from a 7-fold site of Hf, with 6 O at 1.94 to 2.10 Å and 1 N at 2.10 Å. Those two atoms are 2.10 Å apart. Of the host's other atoms, these have drawn apart: Hf–O from 2.14 to 3.16 Å.", "relaxation_is_a_rough_one_from_an_extended_curve_in": "r²SCAN", "relaxation_energy_eV": {"HSE06": 1.37, "DD-r²SCAN": 1.42, "HISS": 1.49, "r²SCAN": 1.21}, "phonon_energy_meV": {"HSE06": 34, "DD-r²SCAN": 34, "HISS": 35, "r²SCAN": 33}, "Huang_Rhys_factor": {"HSE06": 36.0, "DD-r²SCAN": 37.0, "HISS": 38.0, "r²SCAN": 31.0}}, {"charge": 2, "net_spin_μB": 0, "structure_in_HSE06": "One N lies 0.34 Å from a 3-fold site of O, with 1 O at 1.50 Å, 1 Ta at 2.12 Å, 1 Hf at 2.19 Å and 1 Zr at 2.32 Å. One Ta lies on a 7-fold site of Hf, with 6 O at 1.96 to 2.10 Å and 1 N at 2.12 Å. Those two atoms are 2.12 Å apart. Of the host's other atoms, these have drawn apart: Hf–O from 2.14 to 3.17 Å.", "relaxation_energy_eV": {"HSE06": 1.4, "DD-r²SCAN": 1.44, "HISS": 1.51, "r²SCAN": 1.3}, "phonon_energy_meV": {"HSE06": 35, "DD-r²SCAN": 35, "HISS": 36, "r²SCAN": 34}, "Huang_Rhys_factor": {"HSE06": 35.0, "DD-r²SCAN": 36.0, "HISS": 37.0, "r²SCAN": 33.0}}], "electron_capture": {"reaction": "N_O–Ta_Hf(+3) + e⁻ → N_O–Ta_Hf(+2)", "centre": "attractive", "energy_released_eV": {"HSE06": 4.24, "DD-r²SCAN": 4.57, "HISS": 4.57, "r²SCAN": 3.83}, "Marcus's_barrier_eV": {"HSE06": 1.47, "DD-r²SCAN": 1.73, "HISS": 1.57, "r²SCAN": 1.32}, "emitted_light_eV": {"HSE06": 2.83, "DD-r²SCAN": 3.13, "HISS": 3.06, "r²SCAN": 2.53}, "its_width_at_0_K_eV": {"HSE06": 0.57, "DD-r²SCAN": 0.57, "HISS": 0.59, "r²SCAN": 0.55}, "absorbed_light_that_frees_the_carrier_eV": {"HSE06": 5.6, "DD-r²SCAN": 5.98, "HISS": 6.06}, "doubts_on_the_cross_section": "In HSE06 the capture releases over three times its relaxation energy, where one vibration gives far too little, and other routes usually take over. An attractive centre often captures much faster through its hydrogen-like states.", "direct_multiphonon_cross_section_at_300_K_cm²": {"HSE06": "under 1e-24", "DD-r²SCAN": "under 1e-24", "HISS": "under 1e-24", "r²SCAN": "under 1e-24"}, "in_HSE06": {"coupling_eV_per_u½Å": 0.02, "coupling_taken_at": "N_O–Ta_Hf(+2)", "Sommerfeld_factor_at_300_K": 28.0}}, "hole_capture": {"reaction": "N_O–Ta_Hf(+2) + h⁺ → N_O–Ta_Hf(+3)", "centre": "repulsive", "energy_released_eV": {"HSE06": 1.38, "DD-r²SCAN": 1.76, "HISS": 1.93, "r²SCAN": 0.64}, "barrier_rests_on_an_extended_curve_in": "r²SCAN", "barrier_on_the_curves_eV": {"HSE06": 0.0, "DD-r²SCAN": 0.03, "HISS": 0.04, "r²SCAN": 0.08}, "Marcus's_barrier_eV": {"HSE06": 0.0, "DD-r²SCAN": 0.02, "HISS": 0.03, "r²SCAN": 0.08}, "emitted_light_eV": {"DD-r²SCAN": 0.35, "HISS": 0.43}, "absorbed_light_that_frees_the_carrier_eV": {"HSE06": 2.78, "DD-r²SCAN": 3.2, "HISS": 3.43, "r²SCAN": 1.94}, "direct_multiphonon_cross_section_at_300_K_cm²": {"HSE06": 9.6e-19, "DD-r²SCAN": 5.3e-19, "HISS": 3.8e-19, "r²SCAN": 5.5e-20}, "its_range_among_the_hybrids_in_decades": 0.4, "in_HSE06": {"coupling_eV_per_u½Å": 0.0088, "coupling_taken_at": "N_O–Ta_Hf(+3)", "Sommerfeld_factor_at_300_K": 0.00048, "coefficient_at_300_K_cm³_per_s": 7.1e-12, "cross_section_cm²": {"150 K": 1.1e-19, "450 K": 2.4e-18}, "its_activation_energy_near_300_K_eV": 0.07}}, "agreement_between_methods": {"the_level_lies": {"in the gap's lower half": "HSE06, DD-r²SCAN, HISS and r²SCAN"}, "the_lower_barrier_on_the_curves_is": {"the hole's": "HSE06, DD-r²SCAN, HISS and r²SCAN"}, "the_electron's_capture_is": {"inverted": "HSE06, DD-r²SCAN, HISS and r²SCAN"}, "the_hole's_capture_is": {"inverted": "HSE06, DD-r²SCAN and HISS", "not inverted": "r²SCAN"}, "range_of_λ_among_the_hybrids_as_percent_of_its_mean": 8}, "atoms_in_HSE06": {"orbital_that_takes_the_carrier": "By Löwdin's projections at x = 0.5 and one k-point, which can make like atoms differ, it has 55% on N1 (mostly p), 18% on O1 (mostly p) and 6% on Zr1 (mostly d), and 1% on the half of the atoms that is furthest from the defect.", "bonds_and_near_distances_that_change_most_Å_from_+3_to_+2": ["Zr1–N1 2.707 → 2.321", "O1–N1 1.351 → 1.504", "Zr1–O9 2.138 → 2.290", "Zr2–O1 2.310 → 2.227", "Hf1–N1 2.266 → 2.188", "Hf1–O8 2.109 → 2.185"], "columns": "atom | place at x = 0, in Å from the defect's middle | move to x = 1, in Å | moments at x = 0 and 1, in μB | Bader charges likewise", "nearest_atoms": ["N1 | 0.64 -0.76 -0.34 | 0.15 0.07 -0.19 | 0.58 0.00 | -0.53 -0.97", "Ta1 | -0.64 0.76 0.34 | 0.05 -0.07 -0.05 | 0.00 0.00 | 3.04 3.04", "O1 | -0.66 -1.04 -0.58 | -0.01 0.02 -0.07 | 0.22 0.00 | -0.81 -0.93", "O2 | -1.96 1.52 1.54 | 0.03 -0.03 -0.04 | 0.00 0.00 | -1.33 -1.35", "O3 | 0.42 1.73 -1.04 | -0.02 0.10 0.02 | 0.02 0.00 | -1.34 -1.34", "O4 | 0.63 1.84 1.44 | 0.03 -0.03 0.00 | 0.00 0.00 | -1.34 -1.35", "O5 | -2.15 1.32 -0.94 | 0.01 0.01 -0.03 | 0.00 0.00 | -1.36 -1.37", "O6 | -0.17 -0.44 2.00 | 0.02 -0.02 -0.01 | 0.04 0.00 | -1.32 -1.34", "Hf1 | 2.08 -2.42 0.21 | -0.06 0.08 -0.01 | 0.04 0.00 | 2.75 2.76", "O7 | 0.46 -3.29 -1.11 | -0.02 -0.03 0.01 | 0.00 0.00 | -1.38 -1.38", "Zr1 | 1.74 0.49 -2.47 | -0.08 -0.08 0.09 | 0.04 0.00 | 2.72 2.72", "Zr2 | -0.87 -2.33 -2.48 | 0.01 0.02 0.03 | 0.01 0.00 | 2.74 2.74", "O8 | 3.25 -3.65 1.46 | 0.00 0.01 0.00 | 0.00 0.00 | -1.38 -1.38", "O9 | 3.26 1.44 -3.64 | 0.01 0.01 0.01 | 0.00 0.00 | -1.37 -1.38"]}, "curves_in_HSE06": {"columns": "x | Q in u½Å | the cell's energy in eV above its own minimum, of N_O–Ta_Hf(+3) | of N_O–Ta_Hf(+2). Brackets mark a point that the curve leaves out, as one charge's electrons are changing their state there or before it, and a dash one that wasn't obtained.", "points": ["-1.42 | -4.16 | 2.608 | 6.334", "-1.06 | -3.10 | 1.411 | 4.604", "-0.71 | -2.07 | 0.611 | 3.180", "-0.35 | -1.03 | 0.148 | 2.015", "0.00 | 0.00 | 0.000 | 1.118", "0.25 | 0.73 | 0.071 | 0.639", "0.50 | 1.46 | 0.278 | 0.290", "0.75 | 2.20 | 0.617 | 0.075", "1.00 | 2.93 | 1.080 | 0.000", "1.34 | 3.94 | (1.883) | 0.158", "1.66 | 4.87 | (2.376) | 0.630", "1.96 | 5.74 | – | 1.438", "2.25 | 6.58 | – | 2.647"]}, "host_crystal": {"primitive_cell_Å": ["0.0000 5.0511 0.0000", "-0.0077 0.0000 5.0781", "5.2654 0.0000 -0.0080"], "supercell_matrix": [[-2, 1, -1], [1, -2, -1], [-1, -2, 1]], "nearest_image_Å": 12.5, "means_over_directions_in_r²SCAN": {"optical_permittivity": 4.88, "static_permittivity": 23.6, "mean_longitudinal_optical_phonon_meV": 83}, "masses_of_one_band_and_valley_in_HSE06": {"electron": {"density_of_states": 1.8, "harmonic_mean": 1.8}, "hole": {"density_of_states": 2.5, "harmonic_mean": 1.7}}}, "notes_on_the_results": {"notes_with_values_in_HSE06_unless_they_name_another_method": ["This N_O–Ta_Hf(+3) lies 0.21 eV above the lowest that was found at that charge, and so is metastable. The level between the two charges' lowest states is at 1.59 eV from the valence band's edge.", "In the search for starts this pair at +3 lay above its separated parts at every Fermi level, so there it isn't bound, and would last only while they can't move."]}, "run_times": ["HSE06 relaxation and search for lower electronic states in our DFT code, 4 runs (144 atoms): 30 to 46 s each on one H100.", "HSE06 in our DFT code: both charges' relaxations, the points of both curves, and the searches for lower electronic states (144 atoms): 213 s on one H100.", "HSE06 relaxation of the perfect supercell, and band edges in the primitive cell, in our DFT code (144 atoms): 24 s on one H200.", "HSE06 electron–phonon couplings with the band edges in our DFT code (144 atoms): 172 s on one H100.", "DD-r²SCAN in our DFT code: both charges' relaxations, the points of both curves, and the searches for lower electronic states (144 atoms): 272 s on one H100.", "DD-r²SCAN relaxation of the perfect supercell, and band edges in the primitive cell, in our DFT code (144 atoms): 24 s on one H200.", "HISS in our DFT code: both charges' relaxations, the points of both curves, and the searches for lower electronic states (144 atoms): 399 s on one H100.", "HISS relaxation of the perfect supercell, and band edges in the primitive cell, in our DFT code (144 atoms): 34 s on one H200.", "r²SCAN in our DFT code: both charges' relaxations, the points of both curves, and the searches for lower electronic states (144 atoms): 879 s on 32 vCPUs (Intel Xeon 6975P-C).", "r²SCAN relaxation of the perfect supercell, and band edges in the primitive cell, in our DFT code (144 atoms): 17 s on 32 vCPUs (AMD EPYC)."]}